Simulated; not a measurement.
{"step": "Al(CH3CH(CH2)CH3)2(iPr-amd)* → Al(CH3CH(CH2)CH3)(iPr-amd)* + CH3CH(CH2)CH3*", "abbreviations": {"CH3CH(CH2)CH3": "isobutyl, C4H9", "iPr-amd": "N,N'-diisopropylacetamidinate, C8H17N2"}, "face": "θ-CuAl₂(001)", "about": "Part of a network of reactions for the thermal atomic layer deposition of CuAl2 on itself. The slab was cut from the crystal at rev-vdW-DF2's lattice (a = 6.044, c = 4.870 Å), and is 7.1 Å thick, with its lowest 55% of atoms held and Al outermost. In rev-vdW-DF2 it had the lowest surface energy of 29 endings of 9 low-index faces that aren't polar, each in its smallest cell, at chemical potentials midway between those of the film's equilibria with its two neighbouring solids. In rev-vdW-DF2's tests of this slab with Cl, CO and an adatom, a finer k-mesh than the energies' moved an energy of adsorption by up to 0.07 eV (5.8%), a wider cell (where the site was the same) by 0.02 eV (1.8%), and more held layers by 0.10 eV (8.0%), where the percentages are of those energies' mean size. The film is taken to be this form of the crystal, though it may grow in another, or be amorphous.", "method": "Plane-wave PAW DFT in our DFT code. rev-vdW-DF2 made the structures and vibrations, from starts that learned potentials proposed, and r²SCAN+rVV10, optB88-vdW and RPBE are single points on those structures. optB88-vdW is close kin to rev-vdW-DF2, so their agreement shows little, and RPBE has no dispersion, so it binds large fragments too weakly. A star marks what is adsorbed. Each fragment is alone in its cell on a clean face, where a film that grows is crowded and rough. Energies are electronic, with no zero-point energy unless they say so. The slab is Al80Cu30, with its lowest 60 atoms held, in a cell of 1.83 nm² by 30 Å, with a dipole correction. Its k-mesh is 2×2 shifted for structures and 3×3 for energies, which are extrapolated from a Gaussian smearing of 0.2 eV. Each energy had a search for lower electronic states. rev-vdW-DF2's also tested for a magnet, and the other methods have spin only where it found one. Wavenumbers are with the slab held still, so by the reduced mass the stretch of a bond to one of its atoms is too low, by up to about half where that atom is much the lighter. Reactants and products are each at their lowest found, and apart, from runs that aren't among those timed here. Free molecules and solids were relaxed in rev-vdW-DF2 too, in cells and meshes of their own, and each method has one cutoff for them and the slab. Atoms count as bonded within 1.22 times the sum of their covalent radii plus 0.1 Å, and hollows of different stacking aren't told apart.", "search": "The learned potential PET-MAD began 18 scans and 40 guesses with the bonds half made, and refined the lowest, which it also tried at 24 other places. Another learned potential climbed from 32 copies of the lowest tops. DFT tried 3 of the lowest paths, and a lower one may exist. Moves between sites and conformers are taken to be faster than the step. One calculator jumped between all these structures, which is the likely cause of any warning on its trajectory's energy.", "known_errors": ["Against 15 barriers of small molecules on Ru, Rh, Ir and NiAl, derived from measurements (three are those of functionals that match molecular beams, one of them RPBE), the mean absolute error was 0.41 eV (46% of the mean size) in rev-vdW-DF2, 0.50 (55%) in r²SCAN+rVV10, 0.35 (39%) in optB88-vdW and 0.16 (18%) in RPBE. On average rev-vdW-DF2 put the 7 from the gas 0.56 eV (77%) too low, the 5 splittings on the surface 0.29 eV (31%) too low and the 3 recombinations 0.28 eV (22%) too high. In rev-vdW-DF2, 29 differences between them of over 0.2 eV (0.87 on average) were 58% off, and 86% had the right sign. So rev-vdW-DF2 missed our pass mark (0.2 eV and 25%, with differences under 50% off and 85% right in sign). RPBE met it. Trends between faces are barely tested. No measured case had a halogen, a precursor or a large ligand, or was on Mo or a silicide.", "In all 26 whole reactions that were checked against tabulated enthalpies (of metal halides, carbonyls and RuO₄), all four methods put the way from the gaseous precursor to the film too far uphill, by a mean 1.6 to 1.9 eV a molecule (47% to 57% of the mean size). Their spread doesn't show this error, and how it's shared among the steps is unknown.", "A random 162 steps were searched again on PET-MAD alone, about three times as hard and from another seed. In rev-vdW-DF2 its top was over 0.1 eV lower (about 14% of a typical barrier) in 24, and that much higher in 11. Only 10 of the lower ones were converged saddles that lead to the products, and those were at most 0.5 eV lower.", "As a test of the program alone, VASP made r²SCAN+rVV10 single points on the same structures for 1099 steps of smaller fragments without spin. Its barriers differed from our DFT code's by a mean 0.004 eV (0.6% of their mean size), and by at most 0.03."], "outcome": "The top is a saddle that was converged on DFT's forces, with a negative curvature along its mode. DFT relaxations from its two sides gave the structures before and after it. Those could stop at 0.05 eV/Å, so either may be a shelf and no true minimum.", "top_above_the_reactants_eV": {"rev-vdW-DF2": 0.9, "r²SCAN+rVV10": 0.91, "optB88-vdW": 0.94, "RPBE": 1.16, "range": "0.26 eV, 27% of their mean size (0.04 eV without RPBE)"}, "top_above_the_free_molecule_eV": {"rev-vdW-DF2": -0.22, "r²SCAN+rVV10": -0.19, "optB88-vdW": -0.39, "RPBE": 1.64, "range": "2.03 eV, 333% of their mean size (0.20 eV without RPBE)", "signs": "differ, but only by RPBE's"}, "reaction_energy_eV": {"rev-vdW-DF2": -0.61, "r²SCAN+rVV10": -0.52, "optB88-vdW": -0.64, "RPBE": 0.15, "range": "0.79 eV, 165% of their mean size (0.12 eV without RPBE)", "signs": "differ, but only by RPBE's"}, "rates": {"about": "By transition-state theory, at kT/h over the highest in free energy of the top and the two sides, with no tunnelling, diffusion or count of equivalent paths. Where two fragments meet, a constant is per site, and is to be multiplied by both coverages. The adsorbate's atoms vibrate harmonically on a rigid slab, with imaginary modes and those under 50 cm⁻¹ raised to that, which understates the entropy of what is loosely bound.", "°C": [200, 300, 400], "forward": {"rev-vdW-DF2_zero_point_change_to_the_top_eV": 0.02, "rev-vdW-DF2_prefactor_over_the_top_at_300_°C_per_s": "1.8e+11", "log10_rate_constant_per_s": {"rev-vdW-DF2": [1.4, 3.2, 4.4], "r²SCAN+rVV10": [1.4, 3.1, 4.3], "optB88-vdW": [1.0, 2.8, 4.0], "RPBE": [-1.4, 0.8, 2.4], "range": [2.8, 2.4, 2.0], "range_without_RPBE": [0.4, 0.4, 0.4]}}, "backward": {"rev-vdW-DF2_zero_point_change_to_the_top_eV": 0.04, "rev-vdW-DF2_prefactor_over_the_top_at_300_°C_per_s": "3.6e+13", "log10_rate_constant_per_s": {"rev-vdW-DF2": [-3.0, -0.1, 2.0], "r²SCAN+rVV10": [-2.1, 0.7, 2.6], "optB88-vdW": [-3.8, -0.7, 1.4], "RPBE": [2.3, 4.3, 5.7], "range": [6.1, 5.0, 4.3], "range_without_RPBE": [1.7, 1.4, 1.2]}}, "from_the_gas": {"about": "Of an ideal gas that is trapped at every collision, and then either leaves or takes this step, on 15 sites a nm².", "collisions_per_site_and_s_at_10_Pa": [4800.0, 4400.0, 4000.0], "log10_chance_per_collision": {"rev-vdW-DF2": [-6.1, -6.3, -6.5], "r²SCAN+rVV10": [-6.4, -6.6, -6.7], "optB88-vdW": [-4.3, -4.8, -5.2], "RPBE": [-25.8, -22.6, -20.4], "range": [21.5, 17.8, 15.2], "range_without_RPBE": [2.1, 1.8, 1.5]}}}, "in_rev-vdW-DF2": {"apart": {"Al(CH3CH(CH2)CH3)2(iPr-amd)*": "no bond to the slab", "Al(CH3CH(CH2)CH3)(iPr-amd)*": "Al to 2 Al; C to 1 Al; N to 1 Al (×2)", "CH3CH(CH2)CH3*": "C to 1 Al"}, "along_the_path": {"before": {"eV_against_the_top_on_the_structures_mesh": -0.92, "parting_Al1–C2_Å": 2.01, "bonded": "no bond to the slab"}, "top": {"eV_against_the_top_on_the_structures_mesh": 0.0, "parting_Al1–C2_Å": 2.56, "bonded": "C to 1 Al"}, "after": {"eV_against_the_top_on_the_structures_mesh": -0.94, "parting_Al1–C2_Å": 4.19, "bonded": "Al to 1 Al; C to 1 Al"}}, "at_the_top": {"bonds_to_the_slab_Å": {"C2–Al(s)": [2.09]}, "own_bonds_Å": {"C2–C5": 1.54, "C5–C7": 1.53, "C5–C11": 1.53, "Al1–C15": 1.97, "C15–C18": 1.54, "C18–C20": 1.53, "C18–C24": 1.53, "Al1–C32": 2.35, "C28–C32": 1.49, "Al1–N33": 1.92, "C32–N33": 1.35, "N33–C34": 1.47, "C34–C36": 1.53, "C34–C40": 1.52, "Al1–N44": 1.93, "C32–N44": 1.34, "N44–C45": 1.46, "C45–C47": 1.53, "C45–C51": 1.53}, "bader_charge_e": -0.29, "bader_charges_e": {"Al1": 2.22, "C2": -0.68, "C5": 0.07, "C7": 0.02, "C11": 0.02, "C15": -0.67, "C18": 0.09, "C20": 0.03, "C24": 0.02, "C28": 0.0, "C32": 0.94, "N33": -1.37, "C34": 0.37, "C36": 0.02, "C40": 0.01, "N44": -1.38, "C45": 0.37, "C47": 0.02, "C51": 0.01}, "work_function_eV": {"clean": 4.06, "with_it": 3.28}, "largest_move_of_a_slab_atom_Å": 0.39, "wavenumbers_cm-1": "72i 31 39 46 49 58 61 77 78 81 92 93 106 108 119 134 139 151 160 163 174 200 208 218 231 235 239 243 245 258 269 284 303 308 314 325 360 373 380 388 394 401 412 441 464 484 553 556 574 635 640 649 704 754 784 807 819 828 870 892 898 899 902 918 930 930 932 934 936 941 953 999 1004 1006 1057 1062 1091 1103 1111 1127 1146 1149 1158 1160 1162 1165 1193 1237 1293 1294 1295 1296 1304 1309 1311 1323 1342 1343 1344 1347 1347 1348 1363 1366 1367 1370 1390 1391 1414 1426 1427 1429 1430 1432 1433 1437 1438 1440 1445 1445 1448 1452 1452 1454 1457 1460 1478 2777 2807 2813 2848 2900 2906 2915 2920 2921 2924 2929 2929 2937 2941 2946 2948 2957 2972 2983 2985 2991 2992 2994 2998 3000 3002 3003 3007 3009 3013 3015 3016 3016 3027 3033", "structure_Å": "Al1 0.00 0.00 3.65; C2 -0.81 -2.08 2.40; H3 0.26 -1.78 2.38; H4 -1.51 -1.24 2.58; C5 -1.11 -3.35 3.21; H6 -1.59 -4.06 2.50; C7 -2.13 -3.17 4.34; H8 -2.33 -4.13 4.84; H9 -3.08 -2.80 3.94; H10 -1.78 -2.45 5.11; C11 0.17 -4.06 3.68; H12 0.86 -4.21 2.84; H13 0.70 -3.50 4.46; H14 -0.07 -5.06 4.08; C15 0.78 -0.90 5.23; H16 0.08 -1.67 5.60; H17 1.66 -1.46 4.87; C18 1.19 0.00 6.41; H19 1.93 0.74 6.04; C20 1.88 -0.82 7.50; H21 1.19 -1.57 7.92; H22 2.22 -0.18 8.34; H23 2.76 -1.35 7.11; C24 0.00 0.77 6.98; H25 0.30 1.38 7.85; H26 -0.78 0.07 7.33; H27 -0.45 1.43 6.24; C28 -0.86 3.73 3.36; H29 -0.94 4.18 4.36; H30 -0.09 4.27 2.79; H31 -1.83 3.87 2.85; C32 -0.52 2.28 3.45; N33 -1.43 1.28 3.57; C34 -2.87 1.51 3.71; H35 -3.19 2.20 2.90; C36 -3.23 2.12 5.07; H37 -4.31 2.32 5.11; H38 -2.71 3.07 5.25; H39 -2.97 1.43 5.88; C40 -3.62 0.20 3.52; H41 -3.34 -0.52 4.31; H42 -4.70 0.36 3.58; H43 -3.40 -0.25 2.54; N44 0.72 1.77 3.42; C45 1.97 2.52 3.40; H46 2.00 3.15 2.48; C47 2.14 3.45 4.61; H48 3.13 3.94 4.55; H49 2.09 2.88 5.55; H50 1.38 4.24 4.64; C51 3.13 1.53 3.33; H52 3.19 0.94 4.26; H53 4.08 2.06 3.19; H54 2.99 0.84 2.48; Al(s) -1.04 -2.31 0.33"}}, "notes": ["Whatever has over nine atoms other than H is in a wider cell than the rest. Each energy is taken against its own cell's clean slab.", "In RPBE the reactant lies above the free molecule at this structure, so that method's rates here mean little.", "No barrier was sought between the gas and its adsorbed state."], "run_times": ["a search for a fragment's poses with the learned potential PET-MAD (164 atoms): 1,855 s on 16 vCPUs (Intel Xeon).", "a search for a step's saddles with the learned potential PET-MAD (164 atoms): 4,460 s on 16 vCPUs (AMD EPYC).", "rev-vdW-DF2 search for a saddle and its ends in our DFT code, with the learned potential PET-MAD choosing the steps, 2 runs (164 atoms): 4,584 to 4,709 s each on 16 vCPUs (AMD EPYC, Intel Xeon).", "rev-vdW-DF2 relaxation of a slab in our DFT code (110 atoms): 31 s on 16 vCPUs (AMD EPYC).", "rev-vdW-DF2 single point on a slab in our DFT code, with a search for lower electronic states, 3 runs (110 to 164 atoms): 38 to 943 s each on 16 vCPUs (AMD EPYC, Intel Xeon).", "r²SCAN+rVV10 single point on a slab in our DFT code, with a search for lower electronic states, 2 runs (110 to 164 atoms): 183 to 292 s each on 16 vCPUs (AMD EPYC).", "optB88-vdW single point on a slab in our DFT code, with a search for lower electronic states, 2 runs (110 to 164 atoms): 64 to 131 s each on 16 vCPUs (AMD EPYC, Intel Xeon).", "RPBE single point on a slab in our DFT code, with a search for lower electronic states, 2 runs (110 to 164 atoms): 79 to 83 s each on 16 vCPUs (AMD EPYC, Intel Xeon).", "searches for saddles and their ends with a learned potential, and not DFT (164 atoms): 36 s on one shared H100.", "rev-vdW-DF2 force constants of an adsorbate by finite differences in our DFT code, 9 runs (164 atoms): 935 to 3,021 s each on 16 vCPUs (AMD EPYC, Intel Xeon)."]}